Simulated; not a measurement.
{"formula": "TaNb4Cu4Si4", "space_group": "I4/m", "property": "relaxed structure and formation energy", "method": {"name": "r²SCAN", "program": "dft", "known_error": "On alloys and other crystals with few anions or none in our tests, it missed measured formation enthalpies by 0.05 eV per atom and volumes by 1.5% on average. Its competing phases and elements may have used any of our builds. Put on one zero, their energies agreed within 0.13 meV per atom in nine of ten, but about one magnetic run in fifty ended in another state."}, "notes": ["A learned potential took the relaxation's first steps, and DFT finished it. No distortion of lower symmetry was looked for, except any that an order of spins or orbitals brings, so the crystal may be unstable against one.", "The values with spin–orbit coupling rest on a further run, with no atom moved. All the others leave it out.", "The hull is built from a list of measured and predicted phases of these elements, in the same method. Most of those were relaxed by a learned potential and then loosely by DFT, which in a few left the potential's cell as it was.", "In our tests the cohesive energies of 22 transition metals missed by 0.4 eV per atom on average, and a compound carries its elements' errors in proportion.", "The states at the Fermi level are averaged over about 0.1 eV.", "Our list of phases has no other structure of this formula, so none was compared."], "values": {"formation_energy_eV_per_atom": -0.546, "energy_above_hull_meV_per_atom": 0, "cohesive_energy_eV_per_atom": 5.77, "band_gap_eV": 0.0, "states_at_fermi_level_per_eV_per_atom": 0.27, "unenhanced_sommerfeld_coefficient_mJ_per_K2_per_mol_of_atoms": 0.64, "density_g_per_cm3": 8.23, "volume_Å3_per_atom": 14.27, "magnetic_order": "none", "formation_energy_with_spin_orbit_eV_per_atom": -0.547, "band_gap_with_spin_orbit_eV": 0.0, "states_at_fermi_level_with_spin_orbit_per_eV_per_atom": 0.28, "dimensions_of_bonding": 3, "is_polar": false, "nearest_neighbours_Å": {"Cu–Si": 2.32, "Nb–Si": 2.6, "Ta–Si": 2.64}, "neighbours": {"Ta": "4 Si at 2.64 Å, 8 Nb at 2.98 Å and 2 Ta at 3.59 Å", "Nb": "5 Si (2 at 2.60, 2 at 2.69 and 1 at 2.77 Å), 4 Cu (2 at 2.91, 1 at 2.95 and 1 at 2.96 Å), 2 Ta at 2.98 Å and 4 Nb (2 at 3.23 and 2 at 3.37 Å)", "Cu": "3 Si (2 at 2.32 and 1 at 2.36 Å), 5 Cu (4 at 2.61 and 1 at 2.67 Å) and 4 Nb (2 at 2.91, 1 at 2.95 and 1 at 2.96 Å)", "Si": "3 Cu (2 at 2.32 and 1 at 2.36 Å), 5 Nb (2 at 2.60, 2 at 2.69 and 1 at 2.77 Å) and 1 Ta at 2.64 Å"}, "shortest_distances_of_other_pairs_Å": {"Si–Si": 3.59}, "lowest_mixture_of_other_formulas": [{"formula": "Nb5Cu4Si4", "space_group": "I4/m", "share_of_atoms": 0.8, "formation_energy_eV_per_atom": -0.544, "structure_is_from": "the Materials Project"}, {"formula": "Ta5Cu4Si4", "space_group": "I4/m", "share_of_atoms": 0.2, "formation_energy_eV_per_atom": -0.486, "structure_is_by_analogy": true}], "energy_above_that_mixture_meV_per_atom": -14}, "structure": {"cell": {"a": 10.164, "c": 3.592}, "sites": [["Ta", "2a", 0, 0, 0], ["Nb", "8h", 0.3046, 0.3705, 0], ["Cu", "8h", 0.1036, 0.581, 0], ["Si", "8h", 0.0585, 0.2534, 0]], "relaxed_in": "r²SCAN", "before_relaxation": {"source": "a calculated one, made by putting other elements into a structure from the Materials Project or the Crystallography Open Database and relaxing it with the learned potential PET-OMat", "space_group": "I4/m", "cell": {"a": 10.24, "c": 3.607}, "sites": [["Ta", "2a", 0, 0, 0], ["Nb", "8h", 0.3026, 0.3711, 0], ["Cu", "8h", 0.1042, 0.5823, 0], ["Si", "8h", 0.0595, 0.2516, 0]]}}, "notes_on_the_results": {"notes": ["The formation energy is relative to bcc Ta, bcc Nb, fcc Cu and diamond Si.", "No lower state came from starting with parallel spins."]}, "run_times": {"relaxation_and_ground_state": ["The learned potential PET-MAD, first guess at the structure, which DFT may not use (13 atoms): 10 s on 4 vCPUs (Intel Xeon).", "r²SCAN single point, 4 runs (13 atoms): from 10 s (180 k-points, light settings) to 18 s (180 k-points, spin-polarised, light settings) on 4 vCPUs (AMD EPYC), summing to 59 s.", "r²SCAN single point (13 atoms, 648 k-points): 11 s on 16 vCPUs (AMD EPYC).", "r²SCAN relaxation (13 atoms, 324 k-points, 4 steps): 11 s on 16 vCPUs (AMD EPYC).", "r²SCAN single point with band energies (13 atoms, 324 k-points, bands at 195 k-points): 15 s on 16 vCPUs (AMD EPYC).", "r²SCAN single point with density of states (13 atoms, 135 k-points, 1,080-point k-mesh for the density of states): 12 s on 16 vCPUs (AMD EPYC).", "r²SCAN+SOC single point with density of states (13 atoms, 135 k-points, 1,080-point k-mesh for the density of states): 31 s on 16 vCPUs (AMD EPYC).", "Together these used 26 vCPU-minutes."]}}